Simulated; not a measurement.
{"material": "amorphous SiO₂/largely crystalline HfO₂ with an oxide layer of Pr", "family": "dipole layers between amorphous silica and largely crystalline hafnia", "design": {"dopant": "Pr", "codopant": null, "share": 50}, "added_cations_1e14_per_cm2": {"Pr": 7.26}, "method": "Learned potentials made this structure. NEP89 quenched the two films, and PET-MAD relaxed them, and then, with every mass set to 25 u, melted the middle of the stack at 5000 K, held it at 3200 K for 4.5 ps, cooled it to 1400 K in 9 ps and then to 100 K, and relaxed it. r²SCAN in our DFT code at 500 eV (PAW, Γ point, dipole correction) then relaxed it for up to 12 steps, towards 0.12 eV/Å. Atoms tagged 0 stayed where the potentials put them, and those tagged 2 moved as one body. The undoped stacks' and crystalline oxides' values were calculated beforehand in our DFT code, with the same PAW files. A threshold shift is the vacuum step of a blank, which is the same stack with a layer of HfO₂, less this stack's. The learned potential is poor for open 4f shells, so it melted La in place of Pr, and only the DFT relaxation tells the two apart. There Pr is trivalent, with its 4f electrons held in the core, so their levels are left out of the gap.", "check_against_measurements": "This method missed its check: for six elements, differences between mean shifts were 0.32 V off, where 0.25 was allowed and predicting no change gives 0.44. That supports a large change's direction, and not its size. The other quantities are unchecked. No measured shift was compared for Pr.", "limits": "There is no silicon channel, gate metal or fixed charge, and the layer was put at the interface by hand. The potentials have no explicit long-range electrostatics. PET-MAD's energies favour large dipoles more than r²SCAN's do, so it probably exaggerates differences between layers. The slab's free faces can set its gap. The melt's height is fixed by an assumed volume for each oxide, which the added thickness mostly repeats.", "note": "This is one small glass. Its step scatters from glass to glass by 0.6 to 1.2 V, depending on the layer, so only the mean of many is a prediction. A state's shares are as our DFT code divides it among the atoms, and another division would give other shares.", "caution": "Some of these results are doubtful; see the notes after them.", "zero_of_the_shifts": "The blank only adds HfO₂ to HfO₂, which should shift nothing, yet its vacuum step lies 0.26 ± 0.05 V from that of the stack with no layer, for an unknown cause. So the zero of these shifts is unsure by about that much, and those from the blank were mostly more negative than the measured ones.", "threshold_shift_of_all_cells_V": {"mean": -0.682, "standard_error": 0.071, "cells": 128, "mean_from_the_stack_with_no_layer": -0.417}, "r2SCAN": {"vacuum_step_hafnia_less_silica_eV": -0.286, "slab_gap_eV": 3.666, "highest_filled_state_shares": {"Si": 0.0, "O": 0.95, "Hf": 0.05, "Pr": 0.0}, "lowest_empty_state_shares": {"Si": 0.0, "O": 0.48, "Hf": 0.52, "Pr": 0.01}, "threshold_shift_V": -0.874, "largest_force_left_eV_per_angstrom": 0.083, "dopants": {"Pr": {"effective_coordination_number": 5.86, "oxygen_bond_angstrom": 2.439, "share_of_its_oxygens_on_Si": 0.41, "share_of_its_oxygens_on_Hf": 0.62}}, "Si_O_Si_bridges": 42, "oxygens_on_one_Si": 12, "O_O_bonds": 0}, "structure_from_the_learned_potentials": {"cell_angstrom": [10.5, 10.5, 30.0], "elements": "Si Si O O Si O Si O Si Si O O O O O O Si O O Si O O Si O O O O O Si O O O O Si O O Si Si O O Si O Si Si O O Si Si O O O O O O Si O O O O O O O Si O O Si O Si Si O O Si O O O O O O Hf O Hf O O O Hf O O O O O O O Hf O O Hf O O O Hf O Hf Hf Hf Hf O Hf O Hf Hf O Hf O O O O O Hf O O Hf Hf O O Hf Hf O O O O O O O O O Hf Hf O O O Hf O Hf Hf O O O O O O O Pr Pr O Pr Pr O O O O Pr Pr Pr Pr", "tags": "01010000111000011101111001001111111001100001110001010110001110011110111022211112211121111122122211112122122121122121211221212111121112221121111211111111111111111111", "positions_angstrom": [[4.026, 0.804, 6.279], [5.804, 1.381, 12.425], [7.85, 9.579, 5.433], [8.129, 6.772, 9.862], [6.425, 9.243, 6.191], [7.815, 1.216, 8.647], [9.622, 6.257, 6.108], [5.628, 2.714, 8.926], [3.604, 9.712, 12.683], [0.99, 1.562, 11.118], [1.704, 4.974, 12.125], [0.784, 2.546, 5.588], [5.471, 4.987, 5.639], [0.204, 5.222, 5.408], [9.85, 6.064, 7.727], [5.686, 7.578, 9.876], [6.894, 2.052, 9.719], [1.866, 9.626, 9.355], [6.724, 6.075, 7.7], [6.628, 6.393, 9.272], [10.001, 4.518, 9.646], [3.512, 4.099, 10.26], [9.267, 3.759, 10.832], [9.876, 7.841, 5.761], [8.093, 5.905, 5.599], [3.286, 9.437, 14.224], [2.8, 4.302, 5.527], [1.184, 4.244, 7.601], [7.203, 7.277, 13.322], [4.858, 3.574, 17.63], [1.636, 5.915, 9.562], [1.908, 1.693, 9.751], [6.349, 1.074, 10.882], [4.764, 4.065, 9.221], [5.875, 5.083, 9.84], [3.598, 0.368, 7.812], [8.024, 10.09, 8.556], [2.575, 5.332, 10.816], [4.726, 8.777, 11.994], [4.524, 2.376, 6.123], [1.084, 0.961, 5.891], [5.212, 10.276, 5.807], [9.383, 9.387, 6.003], [8.764, 8.045, 10.635], [4.328, 0.666, 12.549], [3.918, 5.594, 16.197], [1.238, 4.073, 5.989], [2.177, 0.593, 8.601], [4.113, 4.438, 7.78], [1.857, 1.692, 12.421], [6.049, 7.687, 5.792], [3.59, 6.548, 11.192], [2.629, 0.649, 5.41], [8.269, 9.44, 10.015], [4.971, 7.347, 11.334], [6.734, 9.429, 7.793], [9.28, 9.691, 7.608], [1.032, 0.646, 7.479], [7.837, 3.201, 10.334], [10.188, 2.486, 11.179], [2.212, 9.193, 11.912], [10.432, 10.447, 5.31], [4.257, 4.004, 6.222], [6.028, 6.649, 12.37], [9.073, 4.609, 12.169], [1.107, 9.297, 10.739], [10.441, 8.074, 10.754], [0.467, 5.274, 8.621], [4.544, 4.064, 16.112], [8.302, 7.997, 12.217], [0.203, 0.092, 11.136], [6.55, 6.152, 6.106], [5.537, 9.812, 23.878], [8.003, 8.393, 22.536], [2.987, 9.936, 23.992], [8.612, 0.056, 15.84], [0.782, 3.096, 17.13], [0.137, 1.14, 21.945], [7.997, 3.338, 18.622], [0.01, 9.964, 24.035], [9.839, 1.389, 23.682], [3.318, 8.098, 19.33], [0.268, 8.278, 21.995], [9.332, 2.445, 19.788], [9.606, 4.727, 23.549], [9.541, 4.935, 18.933], [8.816, 6.473, 16.83], [6.686, 3.259, 20.204], [0.286, 5.014, 14.858], [0.304, 4.794, 21.842], [3.098, 6.593, 23.919], [8.027, 4.541, 22.365], [5.907, 1.379, 19.933], [0.602, 3.052, 23.828], [8.472, 6.419, 24.01], [6.758, 9.997, 22.309], [6.953, 1.601, 18.16], [3.009, 4.833, 19.018], [5.341, 5.168, 21.749], [3.117, 6.622, 17.768], [5.567, 1.337, 22.073], [2.889, 9.626, 16.136], [4.242, 8.275, 23.43], [1.932, 3.048, 22.303], [8.282, 6.689, 18.912], [2.755, 8.302, 22.016], [1.643, 9.999, 22.385], [4.958, 6.374, 18.685], [4.294, 1.089, 23.682], [9.624, 0.599, 20.085], [1.396, 6.579, 20.312], [9.664, 8.068, 23.587], [0.412, 6.479, 23.891], [4.287, 2.519, 19.85], [2.832, 4.84, 22.075], [4.043, 0.527, 16.8], [5.82, 1.779, 24.69], [5.089, 4.484, 19.577], [5.293, 10.124, 19.096], [8.689, 2.999, 24.391], [6.968, 6.367, 22.492], [0.986, 4.725, 19.68], [8.078, 0.909, 22.961], [1.158, 5.833, 17.693], [4.361, 4.976, 23.584], [5.356, 8.177, 19.586], [4.294, 8.186, 16.702], [1.671, 8.418, 17.411], [5.347, 8.573, 21.624], [3.518, 3.053, 23.753], [1.164, 10.166, 20.282], [7.65, 0.098, 20.505], [7.066, 6.962, 20.49], [5.59, 6.805, 23.866], [2.772, 1.184, 22.161], [1.725, 6.503, 22.321], [10.043, 1.527, 16.445], [8.748, 3.305, 16.671], [6.05, 4.332, 24.37], [1.578, 2.949, 20.264], [10.178, 4.889, 16.731], [9.956, 1.992, 14.436], [1.273, 8.395, 19.476], [6.879, 2.846, 23.451], [9.899, 0.305, 18.153], [7.959, 6.048, 14.041], [3.417, 3.076, 15.54], [6.951, 0.834, 13.464], [10.189, 8.466, 14.321], [6.985, 5.085, 18.419], [6.785, 8.289, 14.496], [9.866, 8.679, 16.602], [10.378, 6.441, 13.153], [9.816, 8.03, 19.037], [1.666, 3.172, 14.044], [2.83, 2.243, 18.066], [6.979, 8.145, 18.05], [5.793, 2.963, 12.689], [5.96, 4.329, 15.369], [1.21, 0.38, 16.106], [9.075, 10.43, 13.529], [7.598, 3.588, 13.902], [6.235, 6.615, 16.235], [6.278, 10.312, 16.835]]}, "structure_after_r2SCAN": {"cell_angstrom": [10.5, 10.5, 30.0], "elements": "Si Si O O Si O Si O Si Si O O O O O O Si O O Si O O Si O O O O O Si O O O O Si O O Si Si O O Si O Si Si O O Si Si O O O O O O Si O O O O O O O Si O O Si O Si Si O O Si O O O O O O Hf O Hf O O O Hf O O O O O O O Hf O O Hf O O O Hf O Hf Hf Hf Hf O Hf O Hf Hf O Hf O O O O O Hf O O Hf Hf O O Hf Hf O O O O O O O O O Hf Hf O O O Hf O Hf Hf O O O O O O O Pr Pr O Pr Pr O O O O Pr Pr Pr Pr", "tags": "01010000111000011101111001001111111001100001110001010110001110011110111022211112211121111122122211112122122121122121211221212111121112221121111211111111111111111111", "positions_angstrom": [[4.026, 0.804, 6.279], [5.87, 1.451, 12.421], [7.85, 9.579, 5.433], [8.142, 6.77, 9.862], [6.425, 9.243, 6.191], [7.815, 1.216, 8.647], [9.622, 6.257, 6.108], [5.628, 2.714, 8.926], [3.643, 9.784, 12.628], [0.982, 1.559, 11.098], [1.707, 5.035, 12.082], [0.784, 2.546, 5.588], [5.471, 4.987, 5.639], [0.204, 5.222, 5.408], [9.85, 6.064, 7.727], [5.696, 7.596, 9.807], [6.899, 2.058, 9.713], [1.864, 9.622, 9.33], [6.724, 6.075, 7.7], [6.639, 6.39, 9.27], [10.031, 4.507, 9.649], [3.511, 4.135, 10.253], [9.268, 3.753, 10.815], [9.876, 7.841, 5.761], [8.093, 5.905, 5.599], [3.344, 9.398, 14.148], [2.8, 4.302, 5.527], [1.184, 4.244, 7.601], [7.213, 7.343, 13.28], [4.957, 3.642, 17.451], [1.64, 5.952, 9.527], [1.886, 1.703, 9.726], [6.379, 1.076, 10.878], [4.771, 4.07, 9.225], [5.883, 5.087, 9.841], [3.598, 0.368, 7.812], [8.024, 10.09, 8.556], [2.591, 5.389, 10.779], [4.735, 8.901, 11.831], [4.524, 2.376, 6.123], [1.084, 0.961, 5.891], [5.212, 10.276, 5.807], [9.383, 9.387, 6.003], [8.783, 8.051, 10.615], [4.4, 0.731, 12.602], [4.032, 5.693, 16.032], [1.238, 4.073, 5.989], [2.177, 0.593, 8.601], [4.113, 4.438, 7.78], [1.897, 1.664, 12.361], [6.049, 7.687, 5.792], [3.594, 6.619, 11.136], [2.629, 0.649, 5.41], [8.277, 9.441, 10.006], [4.972, 7.432, 11.267], [6.734, 9.429, 7.793], [9.28, 9.691, 7.608], [1.032, 0.646, 7.479], [7.852, 3.221, 10.275], [10.174, 2.471, 11.182], [2.234, 9.257, 11.882], [10.432, 10.447, 5.31], [4.257, 4.004, 6.222], [6.02, 6.768, 12.328], [9.071, 4.609, 12.142], [1.122, 9.302, 10.724], [10.462, 8.069, 10.732], [0.467, 5.274, 8.621], [4.62, 4.151, 15.944], [8.338, 8.037, 12.193], [0.192, 0.088, 11.107], [6.55, 6.152, 6.106], [5.684, 9.839, 23.7], [8.15, 8.42, 22.357], [3.135, 9.963, 23.813], [8.732, 0.081, 15.747], [0.85, 3.164, 17.06], [0.27, 1.194, 21.765], [8.089, 3.376, 18.42], [0.158, 9.99, 23.856], [9.986, 1.416, 23.503], [3.445, 8.13, 19.186], [0.415, 8.292, 21.81], [9.48, 2.48, 19.529], [9.753, 4.754, 23.37], [9.643, 4.975, 18.762], [8.945, 6.554, 16.677], [6.815, 3.298, 20.006], [0.324, 5.026, 14.715], [0.45, 4.815, 21.661], [3.246, 6.62, 23.741], [8.174, 4.568, 22.186], [6.035, 1.411, 19.744], [0.75, 3.079, 23.65], [8.619, 6.446, 23.831], [6.906, 10.024, 22.13], [7.06, 1.636, 17.963], [3.114, 4.856, 18.825], [5.487, 5.182, 21.571], [3.224, 6.663, 17.628], [5.714, 1.364, 21.894], [3.027, 9.689, 16.055], [4.389, 8.302, 23.251], [2.079, 3.075, 22.124], [8.418, 6.727, 18.756], [2.902, 8.329, 21.837], [1.791, 10.026, 22.207], [5.077, 6.393, 18.521], [4.441, 1.116, 23.504], [9.769, 0.653, 19.918], [1.544, 6.577, 20.134], [9.811, 8.095, 23.408], [0.559, 6.506, 23.712], [4.419, 2.548, 19.666], [2.98, 4.868, 21.896], [4.194, 0.602, 16.659], [5.967, 1.806, 24.512], [5.2, 4.511, 19.413], [5.446, 10.139, 18.96], [8.837, 3.026, 24.212], [7.115, 6.394, 22.314], [1.101, 4.727, 19.5], [8.225, 0.936, 22.782], [1.276, 5.89, 17.502], [4.509, 5.003, 23.405], [5.474, 8.198, 19.42], [4.468, 8.282, 16.623], [1.794, 8.479, 17.279], [5.493, 8.595, 21.454], [3.665, 3.08, 23.574], [1.299, 10.196, 20.124], [7.809, 0.159, 20.335], [7.196, 6.974, 20.318], [5.738, 6.832, 23.688], [2.919, 1.211, 21.982], [1.872, 6.53, 22.143], [10.172, 1.566, 16.348], [8.838, 3.353, 16.461], [6.197, 4.359, 24.192], [1.712, 2.965, 20.084], [10.277, 4.948, 16.598], [10.08, 1.992, 14.332], [1.397, 8.412, 19.355], [7.026, 2.873, 23.272], [10.035, 0.277, 18.002], [7.966, 6.103, 13.979], [3.459, 3.188, 15.4], [7.048, 0.946, 13.448], [10.272, 8.492, 14.219], [7.114, 5.14, 18.198], [6.83, 8.375, 14.45], [9.999, 8.729, 16.522], [10.352, 6.474, 13.076], [9.953, 8.037, 18.903], [1.705, 3.248, 13.918], [2.965, 2.324, 17.842], [7.12, 8.183, 17.896], [5.875, 3.035, 12.613], [6.038, 4.391, 15.219], [1.392, 0.505, 16.046], [9.159, 10.438, 13.478], [7.708, 3.582, 13.89], [6.356, 6.63, 16.155], [6.4, 10.257, 16.692]]}, "notes_on_the_results": {"known_limit": "Where our DFT code holds a lanthanide's 4f shell in the core, it uses pslibrary's PAW files with an added f projector. That projector was set by agreement with VASP, so a repeat in VASP isn't wholly independent. "}, "run_times": ["melt and quench of 2 cells with the learned potential PET-MAD, 64 runs (164 atoms): 1,977 to 4,476 s each on 4 vCPUs (AMD EPYC, Intel Xeon).", "r²SCAN relaxation in our DFT code, 128 runs (164 atoms): 141 to 1,120 s each on 16 vCPUs (AMD EPYC, Intel Xeon).", "HSE06 single point in our DFT code, 4 runs (164 atoms): 504 to 854 s each on 16 vCPUs (AMD EPYC, Intel Xeon)."]}